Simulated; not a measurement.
{"formula": "CaPdGa", "space_group": "P-62m", "property": "Bader charges", "method": {"name": "r²SCAN, with Bader's analysis of the density", "program": "our DFT code", "known_error": "In our tests on over 100 crystals, our DFT code's and VASP's mean charges of an element differed by 0.01 e in the median, and by about 0.3 e at most, in perchlorates, where our DFT code's match a calculation with all the electrons."}, "notes": ["Sites are numbered by element in the order of the structure's list, and are given only where an element's atoms differ by 0.05 e or more.", "A Bader charge is not an oxidation state: in a salt it's usually smaller, and in an alloy it also counts how the atoms share the space.", "Our own script averages the atoms' charges, and gives any maximum of the density on a bond between two like atoms of a non-metal or metalloid to those atoms.", "Electrons between the atoms, as in an electride, count as an atom's unless the density has a maximum there."], "caution": "The crystal's structure or ground state is in some doubt; see the notes after the results.", "structure": {"cell": {"a": 7.007, "c": 4.213}, "sites": [["Ca", "3f", 0.4149, 0, 0], ["Pd", "1a", 0, 0, 0], ["Pd", "2d", "1/3", "2/3", 0.5], ["Ga", "3g", 0.7611, 0, 0.5]], "relaxed_in": "r²SCAN", "starting_structure": "a calculated one from the Open Quantum Materials Database"}, "values": {"mean_charges_e": {"Ca": 1.35, "Pd": -1.23, "Ga": -0.12}, "charges_of_unlike_sites_e": {"Pd1": -1.14, "Pd2": -1.28}, "mean_basin_volumes_Å3": {"Ca": 13.5, "Pd": 26.2, "Ga": 20.1}}, "ground_state": {"method": "r²SCAN", "program": "our DFT code", "energy_above_hull_meV_per_atom": 52, "magnetic_order": "none"}, "notes_on_the_results": {"notes": ["The remaining notes are on the crystal's structure and ground state.", "The crystal lies 52 meV per atom above another structure of this formula, one built by analogy with a form of CaPtGa, in space group Pnma."]}, "run_times": {"this_property": ["Our DFT code, r²SCAN single point with Bader charges (9 atoms, 588 k-points): 26 s on 4 vCPUs (AMD EPYC)."]}}